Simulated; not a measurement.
{"formula": "AgV2AsO8", "space_group": "P-3m1", "property": "orbital make-up of the electronic states", "method": {"name": "r²SCAN, with Löwdin's projections of the states", "program": "our DFT code", "known_error": "In our tests on 61 crystals, our DFT code and VASP agreed within 0.05 eV on a centre and 1 point on a share nine times in ten, but another choice of orbitals often changes a share by 10 to 60% of itself, and typically moves a centre by 0.1 eV, or by 0.3 for an early metal's d and 0.7 for a metal's p."}, "notes": ["Our DFT code projects the states on free atoms' orbitals, made orthogonal by Löwdin's method, and our own script averages over energy, so counts and shares are approximate.", "A shell's centre is the mean energy of the middle 80% of its filled states, over all its element's atoms, and its marks are the means around their 10% and 90% points. Its count includes its share of the bonds, so a formally empty shell has one too.", "What a shell has below the lowest energy that is counted, as in the 2s bands of N, O and F, is left out, so its count can be short.", "Energies are from the valence-band top, and states are counted down to −12 eV, or −17 for As 4s. A shell may have gaps between its marks, so its centre is a mean and needn't be a level. Weight in a distant band can pull a mark far out, and the centre too.", "The shares of the highest filled and the lowest empty state are means over any states that are degenerate with them. Those within 0.3 eV can differ, since a flatter band nearby can outweigh that state.", "The rest of the states lies in shells that aren't named, such as most elements' outer s, or in no orbital, as between the atoms. Most metals' empty p shells aren't projected on, so their neighbours' counts and shares take in part of that weight.", "The remaining notes are on the crystal's structure and ground state.", "r²SCAN puts Cu's and Ag's filled d levels too high, so such a compound's gap is typically 0.8 to 1.5 eV too narrow, and can close."], "values": {"filled_shells": {"Ag 4d": {"electrons_per_atom": 9.9, "centre_eV": -0.79, "lower_mark_eV": -2.5, "upper_mark_eV": -0.1}, "V 3d": {"electrons_per_atom": 3.0, "centre_eV": -3.85, "lower_mark_eV": -6.2, "upper_mark_eV": -2.2}, "As 4s": {"electrons_per_atom": 0.5, "centre_eV": -10.38, "lower_mark_eV": -10.5, "upper_mark_eV": -10.2}, "As 4p": {"electrons_per_atom": 1.0, "centre_eV": -6.78, "lower_mark_eV": -7.1, "upper_mark_eV": -5.9}, "O 2p": {"electrons_per_atom": 4.8, "centre_eV": -3.11, "lower_mark_eV": -6.1, "upper_mark_eV": -1.0}}, "shares_within_0.3_eV_of_the_valence_band_top_percent": {"Ag 4d": 63, "O 2p": 35, "V 3d": 1, "the rest": 1}, "shares_within_0.3_eV_of_the_conduction_band_bottom_percent": {"V 3d": 59, "O 2p": 20, "As 4s": 10, "the rest": 11}, "shares_of_the_highest_filled_state_percent": {"Ag 4d": 51, "O 2p": 47, "V 3d": 1, "the rest": 1}, "shares_of_the_lowest_empty_state_percent": {"V 3d": 61, "O 2p": 17, "As 4s": 10, "the rest": 12}}, "structure": {"cell": {"a": 5.394, "c": 6.414}, "sites": [["Ag", "1a", 0, 0, 0], ["V", "2d", "1/3", "2/3", 0.2483], ["As", "1b", 0, 0, 0.5], ["O", "2d", "1/3", "2/3", -0.001], ["O", "6i", 0.1549, 0.8451, 0.3313]], "relaxed_in": "r²SCAN", "starting_structure": "a calculated one from the Alexandria database"}, "ground_state": {"method": "r²SCAN", "program": "our DFT code", "energy_above_hull_meV_per_atom": 82, "magnetic_order": "none"}, "run_times": {"this_property": ["Our DFT code, r²SCAN single point with density of states (12 atoms, 144 k-points, 1,296-point k-mesh for the density of states): 10 s on 16 vCPUs (AMD EPYC)."]}}